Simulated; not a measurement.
{"formula": "Na2In2B2P4O16(OH)2", "space_group": "P2_1/c", "property": "relaxed structure and formation energy", "method": {"name": "r²SCAN", "program": "dft", "known_error": "On oxides and halides in our tests, it missed measured formation enthalpies by 0.07 eV per atom and volumes by 1% on average. Its competing phases and elements may have used any of our builds. Put on one zero, their energies agreed within 0.13 meV per atom in nine of ten, but about one magnetic run in fifty ended in another state."}, "notes": ["The hull is built from a list of measured and predicted phases of these elements, in the same method. Most of those were relaxed by a learned potential and then loosely by DFT, which in a few left the potential's cell as it was.", "A label such as P1 counts that element's sites, in the structure's order.", "The relaxed crystal is itself among the listed phases, one from the Materials Project.", "The gap in r²SCAN is typically 20 to 30% too narrow, by our tests."], "caution": "Some of these results are doubtful; see the notes after them.", "values": {"formation_energy_eV_per_atom": -2.276, "energy_above_hull_meV_per_atom": 0, "cohesive_energy_eV_per_atom": 5.23, "band_gap_eV": 5.18, "gap_is_direct": true, "least_direct_gap_eV": 5.18, "density_g_per_cm3": 3.53, "volume_Å3_per_atom": 11.16, "magnetic_order": "none", "dimensions_of_bonding": 3, "is_polar": false, "nearest_neighbours_Å": {"H–O": 0.97, "B–O": 1.46, "P–O": 1.5, "In–O": 2.11, "Na–O": 2.41}, "neighbours": {"Na": "9 O at 2.41 to 3.17 Å [3 more O at 3.68 to 3.69 Å]", "In": "6 O at 2.11 to 2.21 Å [InO₆ octahedron, angles 79 to 101°]", "H": "1 O at 0.97 Å, facing 1 O at 2.10 Å (O–H···O 131°)", "B": "4 O (1 at 1.46 and 3 at 1.47 Å)", "P1 and P2": "4 O at 1.50 to 1.58 Å", "O1, O2, O8 and O9": "1 P at 1.50 to 1.53 Å, 1 In at 2.11 to 2.17 Å and 1 Na at 2.41 to 2.56 Å", "O3 and O6": "1 B at 1.46 to 1.47 Å, 1 P at 1.56 to 1.58 Å (B–O–P 129 to 131°) and 1 Na at 2.66 to 2.78 Å", "O4": "1 B at 1.47 Å, 1 P at 1.56 Å (B–O–P 129°) and 1 Na at 3.17 Å", "O5": "1 P at 1.53 Å, 1 In at 2.12 Å (P–O–In 133°) and 2 Na at 2.64 and 3.10 Å", "O7": "1 H at 0.97 Å, 1 B at 1.47 Å and 1 In at 2.21 Å (B–O–In 126°)"}, "shortest_distances_of_other_pairs_Å": {"Na–P": 3.18, "Na–B": 3.39, "Na–In": 3.58}, "lowest_mixture_of_other_formulas": [{"formula": "NaInP2O7", "space_group": "P2_1/c", "share_of_atoms": 0.733, "formation_energy_eV_per_atom": -2.357, "structure_is_from": "the Materials Project"}, {"formula": "HBO2", "space_group": "P2_1/c", "share_of_atoms": 0.267, "formation_energy_eV_per_atom": -2.009, "structure_is_from": "the Materials Project"}], "energy_above_that_mixture_meV_per_atom": -11}, "measured": ["The calculation began from the structure of COD 1531486 (Zhurnal Neorganicheskoi Khimii 47, 10, 2002).", "Measured on NaInBP2O8(OH) (monoclinic): density 3.513 g/cm³ (calculated from X-ray cell).", "Measured: volume 11.17 Å³/atom (diffraction).", "Measured: volume 11.12 Å³/atom (diffraction)."], "structure": {"cell": {"a": 5.184, "b": 16.823, "c": 8.98, "beta": 121.24}, "sites": [["Na", "4e", 0.0221, 0.1618, 0.1641], ["In", "4e", 0.4771, 0.6598, 0.7992], ["H", "4e", 0.2711, 0.0289, 0.5206], ["B", "4e", 0.3518, 0.5242, 0.2432], ["P", "4e", 0.2328, 0.6689, 0.078], ["P", "4e", 0.2609, 0.0873, 0.9326], ["O", "4e", 0.0164, 0.6357, 0.6197], ["O", "4e", 0.0588, 0.1993, 0.5795], ["O", "4e", 0.1487, 0.5861, 0.1248], ["O", "4e", 0.1777, 0.0132, 0.8115], ["O", "4e", 0.3432, 0.7199, 0.2405], ["O", "4e", 0.362, 0.0572, 0.1199], ["O", "4e", 0.4231, 0.0318, 0.6432], ["O", "4e", 0.487, 0.6588, 0.0398], ["O", "4e", 0.4852, 0.6329, 0.5665]], "relaxed_in": "r²SCAN", "before_relaxation": {"source": "a measured one from the Crystallography Open Database", "space_group": "P2_1/c", "cell": {"a": 5.182, "b": 16.85, "c": 8.968, "beta": 121.13}, "sites": [["Na", "4e", 0.0207, 0.1599, 0.1663], ["In", "4e", 0.4808, 0.6595, 0.7989], ["H", "4e", 0.354, 0.039, 0.549], ["B", "4e", 0.3523, 0.5244, 0.2435], ["P", "4e", 0.2337, 0.6693, 0.0769], ["P", "4e", 0.2558, 0.0865, 0.9323], ["O", "4e", 0.0236, 0.6334, 0.622], ["O", "4e", 0.0595, 0.1992, 0.5793], ["O", "4e", 0.1501, 0.5876, 0.1273], ["O", "4e", 0.1778, 0.0116, 0.8135], ["O", "4e", 0.3479, 0.7216, 0.238], ["O", "4e", 0.3591, 0.0571, 0.1203], ["O", "4e", 0.4139, 0.0323, 0.6415], ["O", "4e", 0.4813, 0.6577, 0.0354], ["O", "4e", 0.4939, 0.6333, 0.5693]]}}, "notes_on_the_results": {"notes": ["DFT reaches this structure both by itself and after a learned potential has taken the relaxation's first steps. No distortion of lower symmetry was looked for, except any that an order of spins or orbitals brings, so the crystal may be unstable against one.", "Through its 9 O, Na shares edges with 2 In, 1 B and 3 P, and corners with 2 Na, 2 In, 1 B and 3 P. Through its 6 O, In shares edges with 2 Na, and corners with 2 Na, 1 B and 5 P. Through its 4 O, B shares an edge with 1 Na, and corners with 1 Na, 1 In and 3 P. Through its 4 O, P1 shares edges with 2 Na, and corners with 1 Na, 3 In and 1 B. Through its 4 O, P2 shares an edge with 1 Na, and corners with 2 Na, 2 In and 2 B.", "The formation energy is relative to bcc Na, tetragonal In, H₂ molecules, α-rhombohedral B, black P (measured enthalpies usually start from red P or else from white P, which lies higher) and O₂ molecules.", "Learned potentials relaxed some other structures of this formula and put them higher, and DFT didn't calculate them, so one may still be lower.", "No moments survive from a start with parallel spins.", "The band gap is direct, at Γ. The valence bands are as high at the zone-boundary point k = (0, 0.5, 0), to within 0.01 eV. Here k is in the reciprocal axes of the conventional cell."]}, "run_times": {"relaxation_and_ground_state": ["The learned potential PET-MAD, first guess at the structure, which DFT may not use (60 atoms): 22 s on 4 vCPUs (AMD EPYC).", "r²SCAN single point, 2 runs (60 atoms, 18 k-points, spin-polarised): 80 s to 1.8 min each on 4 vCPUs (Intel Xeon).", "r²SCAN single point (60 atoms, 72 k-points): 20 s on 16 vCPUs (AMD EPYC).", "r²SCAN relaxation (60 atoms, 18 k-points, 7 steps): 16 s on 16 vCPUs (AMD EPYC).", "r²SCAN relaxation (60 atoms, 10 k-points, 8 steps): 5 s on one H100 GPU.", "r²SCAN single point with band energies, 2 runs (60 atoms, 18 k-points): 33 s (bands at 27 k-points) and 2.2 min (bands at 51 k-points) on 16 vCPUs (Intel Xeon).", "Together these used 67 vCPU-minutes and 5 s of an H100."]}}